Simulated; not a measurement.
{"formula": "KNiF3", "space_group": "Pm-3m", "property": "pair of antisites", "of": {"defect": "K and Ni on each other's sites", "charge": 0}, "method": {"name": "r²SCAN+U (U = 2.4 eV on Ni) supercell, relaxed in a fixed cell", "program": "dft", "known_error": "It wasn't checked against measurement; in our tests larger cells changed it by up to 0.52 eV, and may change it by more where the two atoms aren't neighbours or leave their sites."}, "notes": ["Only the neutral defect was calculated, though in a crystal with a gap a charged one may cost less.", "The remaining notes are on the crystal's structure and ground state.", "In our tests on five chlorides and bromides, the gap in r²SCAN with a U was up to 1.5 eV too narrow. We have tested no fluoride, whose gap may be several eV too narrow.", "r²SCAN+U can choose the wrong magnetic order, or give one to a crystal that really has none."], "caution": "Some of these results are doubtful; see the notes after them.", "structure": {"cell": {"a": 4.016}, "sites": [["K", "1a", 0, 0, 0], ["Ni", "1b", 0.5, 0.5, 0.5], ["F", "3c", 0, 0.5, 0.5]], "relaxed_in": "r²SCAN+U (U = 2.4 eV on Ni)", "starting_structure": "a measured one from the Crystallography Open Database"}, "values": {"energy_to_exchange_two_nearby_atoms_eV": null}, "ground_state": {"method": "r²SCAN+U", "program": "dft", "energy_above_hull_meV_per_atom": 0, "magnetic_order": "antiferromagnetic"}, "notes_on_the_results": {"notes": ["Its energy isn't settled. One K lies 6.7 Å away, about as far as the supercell reaches, yet its bond to one F, which is 4.9 Å from the defect, goes from 2.84 to 3.22 Å. So the distortion may be that of the defect and its copies together, and a lone one's may differ. In a supercell of 80 atoms that repeats every 11.4 Å, the calculation gave 3.95 eV for the exchange of K–Ni (3.48 Å). A lone swap's energy in this crystal may be very different, so nothing here counts as a value. A learned potential (PET-OMat) gave DFT its first guess.", "The remaining notes are on the crystal's structure and ground state.", "Learned potentials relaxed some other structures of this formula and put them higher, and DFT didn't calculate them, so one may still be lower."]}, "run_times": {"this_property": ["The learned potential PET-OMat, relaxations of a supercell with an antisite pair (80 atoms, 1 defect position): 57 s on 16 vCPUs (AMD EPYC).", "r²SCAN+U relaxation in a fixed cell, 3 runs (80 atoms, 2×2×2 k-mesh, spin-polarised, 5 steps): 49 s to 2.4 min each on 16 vCPUs (AMD EPYC), summing to 4.6 min.", "r²SCAN+U single point, 3 runs (80 atoms, spin-polarised): from 27 s (2×2×2 k-mesh) to 96 s (16 k-points) on 16 vCPUs (AMD EPYC), summing to 3.2 min.", "r²SCAN+U single point (10 atoms, 128 k-points, spin-polarised): 6 s on 4 vCPUs (AMD EPYC).", "r²SCAN+U single point (10 atoms, 4×4×4 k-mesh, spin-polarised): 7 s on 4 vCPUs (AMD EPYC).", "Together these used 2.3 vCPU-hours.", "Its runs, timed or not, include those on the perfect crystal."]}}